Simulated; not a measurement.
{"formula": "Sm2Mn3Sb4S12", "space_group": "P-1", "property": "magnetic ground state among collinear orders", "method": {"name": "r²SCAN", "program": "our DFT code", "known_error": "On insulators without a U in our tests, it told rightly whether a magnet has a net moment or is an antiferromagnet in 124 of 135, missed measured ordered moments by 0.4 μB on average, and gave an order to 9 of 22 that really have none. Its competing phases and elements may have used one too. Put on one zero, their energies agreed within 0.13 meV per atom in nine of ten, but about one magnetic run in fifty ended in another state."}, "notes": ["The moments are spins alone, and a site's is that within a sphere whose radius is about 0.4 of its atom's shortest bond.", "A label such as Mn1 counts that element's sites, in the structure's order.", "The values with spin–orbit coupling rest on a further run, with no atom moved and the spins started along c. All the others leave it out. That run, and the one without it on the same k-points, are VASP's in r²SCAN, since our DFT code can't add it with our PAW files that hold 4f electrons in the core. VASP's hold them there too.", "Sm is calculated as trivalent, with its 4f electrons held in the core, so their moment and levels are left out. Its PAW file is pslibrary's, regenerated with an added f projector that was set by agreement with VASP.", "Sm's empty 4f level may really lie below the conduction band, and narrow the gap.", "The ground state's values with spin–orbit coupling are our DFT code's without it, plus the changes that VASP finds in r²SCAN, since our DFT code can't add it with our PAW files that hold 4f electrons in the core."], "caution": "Some of these results are doubtful; see the notes after them.", "structure": {"cell": {"a": 3.877, "b": 10.202, "c": 12.133, "alpha": 93.6, "beta": 98.51, "gamma": 100.7}, "sites": [["Sm", "2i", 0.1135, 0.3455, 0.8622], ["Mn", "1a", 0, 0, 0], ["Mn", "2i", 0.2229, 0.9937, 0.3822], ["Sb", "2i", 0.2829, 0.7349, 0.8201], ["Sb", "2i", 0.493, 0.3351, 0.5523], ["S", "2i", 0.0832, 0.4712, 0.6526], ["S", "2i", 0.1373, 0.0857, 0.1964], ["S", "2i", 0.187, 0.862, 0.544], ["S", "2i", 0.2677, 0.443, 0.1018], ["S", "2i", 0.4174, 0.8187, 0.024], ["S", "2i", 0.478, 0.1967, 0.7123]], "relaxed_in": "r²SCAN", "starting_structure": "a measured one from the Crystallography Open Database"}, "values": {"magnetic_order_without_4f_moments": "antiferromagnetic", "kind_of_order_is_decided_in_this_method": true, "net_moment_without_4f_moments_μB_per_formula_unit": 0.0, "site_moments_without_4f_moments_μB": {"Mn1": [4.24, -4.24], "Mn2": [4.23, -4.23]}, "with_spin_orbit": {"sizes_of_spin_moments_without_4f_moments_μB": {"Mn": 4.24}, "net_spin_moment_without_4f_moments_μB_per_formula_unit": 0.06}, "without_it_on_the_same_k_points": {"sizes_of_spin_moments_without_4f_moments_μB": {"Mn": 4.24}, "net_spin_moment_without_4f_moments_μB_per_formula_unit": 0.0}, "list_of_orders": [{"order": "the ground state's order (spins opposed in half of the Mn2–Mn2 pairs at 3.52 Å, all of the Mn1–Mn2 pairs at 4.55 Å and half of the Mn1–Mn1 pairs at 10.21 Å)", "energy_meV_per_magnetic_atom": -29}, {"order": "spins opposed in all of the Mn2–Mn2 pairs at 3.52 Å, all of the Mn1–Mn2 pairs at 4.55 Å and all of the Mn1–Mn1 pairs at 10.21 Å", "energy_meV_per_magnetic_atom": -24}, {"order": "spins opposed in all of the Mn2–Mn2 pairs at 3.52 Å, all of the Mn1–Mn2 pairs at 4.55 Å and none of the Mn1–Mn1 pairs at 10.21 Å", "energy_meV_per_magnetic_atom": -23}, {"order": "parallel spins", "energy_meV_per_magnetic_atom": 0}]}, "ground_state": {"method": "r²SCAN", "program": "our DFT code", "energy_above_hull_meV_per_atom": 13}, "notes_on_the_results": {"notes": ["By their coarse meshes of k-points, the list's energies can be several meV off.", "The crystal's relaxation began in space group C2/m with 21 atoms in the primitive cell, and didn't keep that symmetry.", "Spins are opposed in all of the Mn2–Mn2 pairs at 3.29 Å and in none at 3.56 Å. The spins form alternating (102) layers, 3.0 Å apart.", "This is the lowest state found from 11 collinear starts. The list's distances and energies, per Mn, are from rougher runs with fewer k-points, on the structure relaxed from parallel spins. With the two compared states relaxed and with the full k-points, this state lies 37 meV per Mn below parallel spins. The list leaves out further states, from −18.5 up.", "Without a U, the gap in r²SCAN of a compound with moments on an open d shell can be several times too narrow."]}}